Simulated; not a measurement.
{"formula": "Ba3Cr2O8", "space_group": "C2", "property": "vacancy", "of": {"defect": "Cr vacancy", "charge": 0}, "method": {"name": "r²SCAN+U (U = 1 eV on Cr) supercell, relaxed in a fixed cell", "program": "dft", "known_error": ""}, "notes": ["It is in a ferromagnetic supercell of 78 atoms that repeats every 10.0 Å.", "With a U, the energy of elemental Cr has a shift that is fitted to measured formation enthalpies.", "In the compound the chemical potential of Cr is at most its element's, and wherever it is lower, the vacancy costs less by as much.", "Only the neutral defect was calculated, though in a crystal with a gap a charged one may cost less.", "The remaining notes are on the crystal's structure and ground state.", "r²SCAN+U can choose the wrong magnetic order, or give one to a crystal that really has none.", "With a U, an order of the d orbitals can distort a crystal far more than it really does."], "caution": "Some of these results are doubtful; see the notes after them.", "structure": {"cell": {"a": 9.951, "b": 5.753, "c": 7.852, "beta": 114.84}, "sites": [["Ba", "2a", 0, 0, 0], ["Ba", "4c", 0.2057, 0.9774, 0.6177], ["Cr", "4c", 0.0932, 0.4773, 0.7795], ["O", "4c", 0.0115, 0.7212, 0.2986], ["O", "4c", 0.0169, 0.2391, 0.3078], ["O", "4c", 0.1706, 0.4458, 0.0142], ["O", "4c", 0.2263, 0.4838, 0.6964]], "relaxed_in": "r²SCAN+U (U = 1 eV on Cr)", "starting_structure": "a measured one from the Crystallography Open Database"}, "values": {"formation_energy_with_its_atom_put_in_its_element_eV": 9.01, "element_as": "Cr's fitted energy", "change_of_net_moment_muB": -6.0}, "ground_state": {"method": "r²SCAN+U", "program": "dft", "energy_above_hull_meV_per_atom": 0, "magnetic_order": "ferromagnetic"}, "notes_on_the_results": {"notes": ["Those differ slightly, which adds to the error of any difference between the runs, and can by itself fail a check.", "Relaxing moves the nearest atoms: 4 O by between 0.22 Å inwards and 0.64 Å outwards. The distances that shorten by 0.4 Å or more, to under 3.6 Å, are 3 Ba–O from 2.94 to 2.44 Å, 1 Ba–O from 3.05 to 2.65 Å, 1 Ba–O from 4.24 to 2.75 Å, 1 Ba–O from 3.34 to 2.88 Å, 2 Ba–O from 3.59 to 3.04 Å, 1 O–O from 2.71 to 1.48 Å and 2 more, which may include new bonds. Further out, 1 Ba and 1 O move by 0.6 to 1.0 Å.", "The crystal's gap in r²SCAN+U is 0.56 eV, and the vacancy leaves 4.0 empty states in it, about 0.3 eV above the valence band.", "If Cr's charge in the crystal is +5, as was assumed, its vacancy leaves five holes. A U can hold them on single atoms, so relaxations were started with them on chosen atoms, and with none chosen. In the lowest, they go partly to 1 Cr at 4.0 Å and 2 Cr at 5.7 Å from the empty site. The moment within those atoms' spheres is 0.0 μB, against 0.8 in the crystal. Of the four starts, three ended in that state. The start on 1 Cr at 4.0 Å, 3 Cr at 4.6 Å and 1 Cr at 5.7 Å ended with them partly on 2 Cr at 5.7 Å, 0.20 eV higher. No start put a lone hole on a single anion. Other placements may be lower.", "A learned potential (PET-OMat) gave DFT its first guess. It also pushed the atoms around this vacancy to look for other minima, and the lowest that it reached in that way led DFT to the form that counts. Such a search can miss a still lower one. Four further starting structures for DFT had a new bond between two of the vacancy's anions, or one anion moved into the empty site. Those gave no clearly lower form. Also relaxed: the same site from its first guess, 0.14 eV higher (its largest move is Ba's 0.79 Å and its shortest new contact is Ba–O at 2.42 Å); the same site from a starting structure with bonded anions, 0.27 eV higher (its largest move is Ba's 1.03 Å and its shortest new contact is O–O at 1.49 Å); the same site from a starting structure with an anion in the empty site, 0.41 eV higher (its largest move is O's 1.47 Å and its shortest new contact is O–O at 1.43 Å).", "The remaining notes are on the crystal's structure and ground state.", "The crystal's relaxation began in space group R-3m with 13 atoms in the primitive cell, and didn't keep that symmetry.", "In our tests on oxides of tetravalent or pentavalent Cr, so narrow a gap in r²SCAN with a U was typically a quarter of HSE06's. So it may be several times too narrow, though the only one that we could set against measurement was too wide."]}, "run_times": {"this_property": ["The learned potential PET-OMat, relaxations of a supercell with a vacancy (77 atoms, 1 defect position): 2.2 min on 16 vCPUs (Intel Xeon).", "r²SCAN+U relaxation in a fixed cell, 19 runs (12 k-points, spin-polarised): from 7.2 min (77 atoms, 10 steps) to 28 min (77 atoms, 47 steps) on 16 vCPUs (AMD EPYC), summing to 5.2 h.", "r²SCAN+U single point (13 atoms, 72 k-points, spin-polarised): 28 s on 4 vCPUs (AMD EPYC).", "r²SCAN+U single point, 4 runs (spin-polarised): from 40 s (13 atoms, 240 k-points) to 5.6 min (78 atoms, 40 k-points) on 16 vCPUs (AMD EPYC), summing to 15 min.", "r²SCAN+U relaxation in a fixed cell (77 atoms, 12 k-points, spin-polarised, 24 steps): 1.9 h on 16 vCPUs (AMD EPYC).", "r²SCAN+U relaxation in a fixed cell (77 atoms, 12 k-points, spin-polarised, 23 steps): 4.7 h on 32 vCPUs (AMD EPYC).", "r²SCAN+U relaxation in a fixed cell, with its SCF unconverged (77 atoms, 12 k-points, spin-polarised): 18 min on 16 vCPUs (AMD EPYC).", "Together these used 272 vCPU-hours.", "Its runs, timed or not, include those on the perfect crystal, but not any shared ones behind its element's energy."]}}